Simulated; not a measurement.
{"layers_of": "MeCp", "formula": "C6H7", "series": "Only the coverage changes.", "abbreviations": {"MeCp": "methylcyclopentadienyl, C6H7"}, "face": "Ru(0001)", "about": "Part of a network of reactions for the thermal atomic layer deposition of Ru on itself. The slab was cut from the crystal at rev-vdW-DF2's lattice (a = 2.711, c = 4.276 Å), and is 6.4 Å thick, with its lowest 50% of atoms held. In rev-vdW-DF2's tests of this slab with Cl, CO and an adatom, a finer k-mesh than the energies' moved an energy of adsorption by up to 0.01 eV (0.5%), a wider cell (where the site was the same) by 0.01 eV (0.6%), and more held layers by 0.07 eV (3.3%), where the percentages are of those energies' mean size.", "method": "Plane-wave PAW DFT in our DFT code. rev-vdW-DF2 made the structures and vibrations, from starts that learned potentials proposed, and r²SCAN+rVV10, optB88-vdW and RPBE are single points on those structures. optB88-vdW is close kin to rev-vdW-DF2, so their agreement shows little. RPBE has no dispersion, so it binds large fragments too weakly, to the slab and to each other. A star marks what is adsorbed. Energies are electronic, with no zero-point energy unless they say so. PET-MAD ran with D3 dispersion. The slab is Ru64, with its lowest 32 atoms held, in a cell of 1.02 nm² by 25 Å, with a dipole correction. Its k-mesh is 2×2 shifted for structures and 3×3 shifted for energies, which are extrapolated from a Gaussian smearing of 0.2 eV. Each energy had a search for lower electronic states. rev-vdW-DF2's also tested for a magnet, and the other methods have spin only where it found one. Each layer is the lowest that was found with every copy whole and touching the slab, and with no atom of the slab over about 1.8 Å from its site. It has to repeat with the cell, so an order that doesn't fit is missed. Copies may not come within bonding distance, of about 1.25 single bonds, except by metal, Si or B atoms, or as bare P. Nothing here tests a layer against breaking up, or against a compound of the film. The cell holds only a few copies, and some counts can't pack evenly in it. So where the binding jumps, and by how much, depends on the cell as well as on the ligand. ", "known_errors": ["Against 9 binding energies of H, O and small molecules on Ru, Rh and Ir, derived from measurements, the mean absolute error was 0.33 eV (29% of the mean size) in rev-vdW-DF2, 0.49 (43%) in r²SCAN+rVV10, 0.33 (29%) in optB88-vdW and 0.29 (25%) in RPBE. In rev-vdW-DF2, all of them were too strong. RPBE's error is mostly that of NH₃ and two alkanes, which it binds too weakly or not at all. In rev-vdW-DF2, 7 differences between them of over 0.2 eV (0.61 on average) were 25% off, and 100% had the right sign. So rev-vdW-DF2 missed our pass mark (0.2 eV and 25%, with differences under 50% off and 85% right in sign). Trends between faces are barely tested. No measured case had a halogen, a precursor or a large ligand, or was on Mo or a compound.", "Against the 7 densest layers seen in vacuum on Ru and Rh, the mean absolute error was 0.10 of a layer (17% of the mean size) in rev-vdW-DF2, 0.14 (23%) in r²SCAN+rVV10, 0.10 (17%) in optB88-vdW and 0.08 (14%) in RPBE. Ours end where one more molecule binds by under 30 kT, partly at assumed temperatures, and Cl's and Br's were 56% and 31% too dense in rev-vdW-DF2, though slow sticking may limit the measured ones. Against 2 measured falls of binding with coverage on Ru, the mean absolute error was 0.18 eV (41% of the mean size) in rev-vdW-DF2, 0.15 (34%) in r²SCAN+rVV10, 0.18 (40%) in optB88-vdW and 0.07 (16%) in RPBE. So rev-vdW-DF2 met our pass mark (20% in the layers, and 0.2 eV and 50% in the falls). No measured case was of a large ligand, or on Mo or a compound.", "For 42 random fragments and faces, a search twice as long from another seed differed by 0.010 eV a copy on average over 216 counts (4% of their mean change with coverage), and 0.24 at worst, where no atom of the slab had moved by over 0.8 Å. Where one had, it was 0.037 eV a copy on average over 69 counts (11% of their mean change with coverage), and 0.23 at worst.", "In 54 random cases with no spin in the narrower cells, VASP's r²SCAN+rVV10 gave the changes in a copy's mean energy with coverage within 0.011 eV of this program's on average (2.4% of their mean size), and 0.05 eV at worst."], "search": "At each count the learned potential PET-MAD began 64 to 96 relaxations, of ordered and random arrangements and of changes to the lowest. Another learned potential also ranked the lowest, with short anneals. DFT relaxed up to 5 of each count, and a lower one may exist.", "reaction": "6 CH4(g) → (MeCp)* + 8.5 H2(g)", "how_to_read": "A further copy's energy is the mean for those added since the row before. Structures have z from the clean slab's highest atom, and leave out H. Distances between copies leave out H.", "clean_face_in_rev-vdW-DF2": {"sides_Å": [[10.84, 0.0], [-5.42, 9.39]], "repeats_of_its_smallest_cell": 16, "work_function_eV": 5.3, "highest_atoms_Å": "Ru 0.01 1.56 -2.06; Ru -1.35 3.91 -2.06; Ru -2.70 6.26 -2.06; Ru -4.06 8.60 -2.06; Ru 2.72 1.56 -2.06; Ru 1.36 3.91 -2.06; Ru 0.01 6.26 -2.06; Ru -1.35 8.60 -2.06; Ru 5.43 1.56 -2.06; Ru 4.07 3.91 -2.06; Ru 2.72 6.26 -2.06; Ru 1.36 8.60 -2.06; Ru 8.14 1.56 -2.06; Ru 6.78 3.91 -2.06; Ru 5.43 6.26 -2.06; Ru 4.07 8.60 -2.06; Ru 1.36 0.78 0.00; Ru 0.00 3.13 0.00; Ru -1.35 5.48 0.00; Ru -2.71 7.82 0.00; Ru 4.07 0.78 0.00; Ru 2.71 3.13 0.00; Ru 1.36 5.48 0.00; Ru 0.00 7.82 0.00; Ru 6.78 0.78 0.00; Ru 5.42 3.13 0.00; Ru 4.07 5.48 0.00; Ru 2.71 7.82 0.00; Ru 9.49 0.78 0.00; Ru 8.13 3.13 0.00; Ru 6.78 5.48 0.00; Ru 5.42 7.82 0.00"}, "layers": [{"copies": 1, "per_nm²": 1.0, "each_further_copy_eV": {"rev-vdW-DF2": 4.0, "r²SCAN+rVV10": 4.53, "optB88-vdW": 4.13, "RPBE": 6.33, "range": "2.33 eV, 49% of their mean size (0.53 eV without RPBE)", "signs": "agree"}, "in_rev-vdW-DF2": {"copies_by_their_bonds": {"C to 1 Ru (×5)": 1}, "bonds_to_the_slab_Å": {"C–Ru": "2.15 to 2.49"}, "mean_bader_charge_e": -0.34, "work_function_eV": 4.36, "largest_move_of_a_slab_atom_Å": 0.09, "structure_Å": "C 3.81 11.20 2.97; C 3.94 9.94 2.15; C 2.87 8.92 2.17; C 3.46 7.61 2.20; C 4.93 7.77 2.16; C 5.19 9.19 2.09"}}, {"copies": 2, "per_nm²": 2.0, "each_further_copy_eV": {"rev-vdW-DF2": 4.25, "r²SCAN+rVV10": 4.79, "optB88-vdW": 4.35, "RPBE": 6.84, "range": "2.59 eV, 51% of their mean size (0.54 eV without RPBE)", "signs": "agree"}, "mean_of_all_copies_eV": {"rev-vdW-DF2": 4.13, "r²SCAN+rVV10": 4.66, "optB88-vdW": 4.24, "RPBE": 6.59}, "in_rev-vdW-DF2": {"copies_by_their_bonds": {"C to 1 Ru (×5)": 2}, "bonds_to_the_slab_Å": {"C–Ru": "2.15 to 2.47"}, "to_the_nearest_other_copy_Å": "3.46", "mean_bader_charge_e": -0.43, "work_function_eV": 3.79, "largest_move_of_a_slab_atom_Å": 0.1, "structure_Å": "C 4.93 7.11 2.89; C 5.10 5.78 2.22; C 6.44 5.18 2.11; C 6.26 3.72 2.12; C 4.85 3.43 2.18; C 4.13 4.72 2.22; C 0.18 8.81 2.98; C 0.07 7.57 2.14; C 1.12 6.53 2.16; C 0.51 5.23 2.19; C -0.96 5.41 2.14; C -1.20 6.83 2.06"}}, {"copies": 3, "per_nm²": 2.9, "each_further_copy_eV": {"rev-vdW-DF2": 4.94, "r²SCAN+rVV10": 5.49, "optB88-vdW": 5.04, "RPBE": 7.86, "range": "2.92 eV, 50% of their mean size (0.55 eV without RPBE)", "signs": "agree"}, "mean_of_all_copies_eV": {"rev-vdW-DF2": 4.4, "r²SCAN+rVV10": 4.94, "optB88-vdW": 4.51, "RPBE": 7.01}, "in_rev-vdW-DF2": {"copies_by_their_bonds": {"C to 1 Ru (×5)": 3}, "bonds_to_the_slab_Å": {"C–Ru": "2.12 to 2.40"}, "to_the_nearest_other_copy_Å": "3.19 to 3.38", "mean_bader_charge_e": -0.51, "work_function_eV": 3.46, "largest_move_of_a_slab_atom_Å": 0.1, "structure_Å": "C -3.09 8.91 3.06; C -2.24 8.04 2.17; C -0.77 8.25 2.15; C -0.12 6.97 2.15; C -1.15 5.91 2.11; C -2.44 6.60 2.07; C 4.72 6.37 3.09; C 4.36 5.21 2.21; C 5.17 3.97 2.17; C 4.26 2.85 2.10; C 2.89 3.34 2.08; C 2.98 4.80 2.08; C 10.63 2.45 2.75; C 9.42 1.80 2.16; C 9.22 0.39 2.17; C 7.78 0.14 2.14; C 7.10 1.41 2.15; C 8.13 2.49 2.11"}}, {"copies": 4, "per_nm²": 3.9, "each_further_copy_eV": {"rev-vdW-DF2": 7.19, "r²SCAN+rVV10": 7.84, "optB88-vdW": 7.16, "RPBE": 9.63, "range": "2.47 eV, 31% of their mean size (0.68 eV without RPBE)", "signs": "agree"}, "mean_of_all_copies_eV": {"rev-vdW-DF2": 5.1, "r²SCAN+rVV10": 5.66, "optB88-vdW": 5.17, "RPBE": 7.67}, "in_rev-vdW-DF2": {"copies_by_their_bonds": {"C to 1 Ru (×5)": 2, "C to 1 Ru (×2); C to 2 Ru; H to 1 Ru": 1, "C to 1 Ru (×2); C to 3 Ru; H to 1 Ru": 1}, "bonds_to_the_slab_Å": {"C–Ru": "2.11 to 2.50", "H–Ru": "1.87 to 2.01"}, "to_the_nearest_other_copy_Å": "3.10 to 3.20", "mean_bader_charge_e": -0.48, "work_function_eV": 3.45, "largest_move_of_a_slab_atom_Å": 0.16, "structure_Å": "C 7.43 5.05 4.69; C 6.62 4.58 3.52; C 6.12 5.41 2.47; C 5.05 4.69 1.80; C 5.07 3.34 2.33; C 6.03 3.32 3.40; C -0.72 2.88 3.63; C -0.42 3.54 2.29; C -1.22 4.78 2.11; C -0.33 5.90 2.05; C 1.06 5.40 2.05; C 0.97 3.95 2.05; C 3.68 7.59 3.40; C 3.10 8.39 2.27; C 1.66 8.45 2.12; C 1.22 9.84 2.05; C 2.43 10.65 1.95; C 3.60 9.77 2.08; C -2.46 11.11 4.21; C -2.72 10.10 3.13; C -2.05 8.90 3.01; C -2.81 7.96 2.22; C -4.04 8.66 1.83; C -3.92 10.03 2.31"}}], "denser_layers": "With 5 copies PET-MAD's relaxations left no such layer: two copies came within bonding distance (62 starts); a copy rose out of contact with the slab (1 start); a copy broke up (1 start). DFT didn't try that count. So the last row is where the search ended, and a real layer may saturate before or after it.", "whether_the_methods_agree_on_further_copies": {"margin_eV": 0.05, "on_each_member's_sign": {"agree": 4, "disagree": 0}, "on_each_pair's_order": {"agree": 6, "disagree": 0}}, "run_times": ["a search for a fragment's layers with the learned potential PET-MAD (129 atoms): 1,801 s on 16 vCPUs (AMD EPYC).", "anneals by molecular dynamics, and relaxations with a learned potential, and not DFT, 4 runs (77 to 116 atoms): 89 to 114 s each on one shared H100.", "relaxations with a learned potential, and not DFT, 4 runs (77 to 116 atoms): 2 s each on one shared H100.", "rev-vdW-DF2 relaxation of a slab in our DFT code, 19 runs (64 to 116 atoms): 29 to 519 s each on 16 vCPUs (AMD EPYC).", "rev-vdW-DF2 single point on a slab in our DFT code, with a search for lower electronic states, 6 runs (64 to 116 atoms): 18 to 619 s each on 16 vCPUs (AMD EPYC).", "r²SCAN+rVV10 single point on a slab in our DFT code, with a search for lower electronic states, 5 runs (64 to 116 atoms): 115 to 293 s each on 16 vCPUs (AMD EPYC).", "optB88-vdW single point on a slab in our DFT code, with a search for lower electronic states, 5 runs (64 to 116 atoms): 35 to 87 s each on 16 vCPUs (AMD EPYC).", "RPBE single point on a slab in our DFT code, with a search for lower electronic states, 5 runs (64 to 116 atoms): 31 to 76 s each on 16 vCPUs (AMD EPYC)."]}